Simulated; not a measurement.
{"formula": "La2Pd2Pt", "space_group": "Immm", "property": "relaxed structure and formation energy", "method": {"name": "r²SCAN", "program": "our DFT code", "known_error": "On alloys and other crystals with few anions or none in our tests, it missed measured formation enthalpies by 0.05 eV per atom and volumes by 1.5% on average. Its competing phases and elements may have used any of our builds. Put on one zero, their energies agreed within 0.13 meV per atom in nine of ten, but about one magnetic run in fifty ended in another state."}, "notes": ["A learned potential took the relaxation's first steps, and DFT finished it. No distortion of lower symmetry was looked for, except any that an order of spins or orbitals brings, so the crystal may be unstable against one.", "The values with spin–orbit coupling rest on a further run, with no atom moved. All the others leave it out. In our tests on six compounds, our DFT code and VASP differed by 0.01 eV per atom on average in the coupling's effect on the formation energy.", "The hull is built from a list of measured and predicted phases of these elements, in the same method. Most of those were relaxed by a learned potential and then loosely by DFT, which in a few left the potential's cell as it was.", "In our tests the cohesive energies of 22 transition metals missed by 0.4 eV per atom on average, and a compound carries its elements' errors in proportion.", "The states at the Fermi level are averaged over about 0.1 eV.", "The formation energy is relative to double hcp La, fcc Pd (ferromagnetic in r²SCAN, unlike the real metal; the moments lower that metal by about 10 meV per Pd atom) and fcc Pt.", "Our list of phases has no other structure of this formula, so none was compared."], "values": {"formation_energy_eV_per_atom": -0.949, "energy_above_hull_meV_per_atom": 76, "cohesive_energy_eV_per_atom": 5.3, "band_gap_eV": 0.0, "states_at_fermi_level_per_eV_per_atom": 0.52, "unenhanced_sommerfeld_coefficient_mJ_per_K2_per_mol_of_atoms": 1.23, "density_g_per_cm3": 9.91, "volume_Å3_per_atom": 22.98, "magnetic_order": "none", "formation_energy_with_spin_orbit_eV_per_atom": -0.93, "band_gap_with_spin_orbit_eV": 0.0, "states_at_fermi_level_with_spin_orbit_per_eV_per_atom": 0.51, "dimensions_of_bonding": 3, "is_polar": false, "nearest_neighbours_Å": {"Pd–Pd": 2.73, "Pd–Pt": 2.92, "La–Pd": 2.97}, "neighbours": {"La": "6 Pd (2 at 2.97 and 4 at 3.12 Å), 2 Pt at 3.01 Å and 5 La (1 at 3.73 and 4 at 4.00 Å) [2 more Pt at 3.88 Å]", "Pd": "1 Pd at 2.73 Å, 2 Pt at 2.92 Å and 6 La (2 at 2.97 and 4 at 3.12 Å)", "Pt": "4 Pd at 2.92 Å and 4 La at 3.01 Å"}, "lowest_mixture_of_other_formulas": [{"formula": "La3Pd5", "space_group": "Fdd2", "share_of_atoms": 0.4, "formation_energy_eV_per_atom": -0.879, "structure_is_by_analogy": true}, {"formula": "LaPt", "space_group": "Cmcm", "share_of_atoms": 0.4, "formation_energy_eV_per_atom": -1.273, "structure_is_from": "the Materials Project"}, {"formula": "LaPd3", "space_group": "Pm-3m", "share_of_atoms": 0.2, "formation_energy_eV_per_atom": -0.82, "structure_is_from": "the Materials Project"}], "energy_above_that_mixture_meV_per_atom": 76}, "structure": {"cell": {"a": 4.192, "b": 6.795, "c": 8.065}, "sites": [["La", "4i", 0, 0, 0.2685], ["Pd", "4g", 0, 0.2992, 0], ["Pt", "2b", 0, 0.5, 0.5]], "relaxed_in": "r²SCAN", "before_relaxation": {"source": "a calculated one from the Alexandria database", "space_group": "Immm", "cell": {"a": 4.185, "b": 6.822, "c": 8.144}, "sites": [["La", "4i", 0, 0, 0.2691], ["Pd", "4g", 0, 0.2989, 0], ["Pt", "2b", 0, 0.5, 0.5]]}}, "notes_on_the_results": {"notes": ["No lower state came from starting with parallel or opposed spins."]}, "run_times": {"relaxation_and_ground_state": ["The learned potential PET-MAD, first guess at the structure, which DFT may not use (5 atoms): 13 s on 4 vCPUs (AMD EPYC).", "Our DFT code, r²SCAN single point, 9 runs: from 6 s (5 atoms, 288 k-points, spin-polarised, light settings) to 15 s (10 atoms, 144 k-points, spin-polarised, light settings) on 4 vCPUs (AMD EPYC), summing to 93 s.", "Our DFT code, r²SCAN single point, 2 runs (10 atoms, 144 k-points, spin-polarised, light settings): 10 s each on 16 vCPUs (AMD EPYC).", "Our DFT code, r²SCAN relaxation (5 atoms, 360 k-points, 5 steps): 11 s on 4 vCPUs (AMD EPYC).", "Our DFT code, r²SCAN relaxation (5 atoms, 768 k-points, 4 steps): 11 s on 16 vCPUs (AMD EPYC).", "Our DFT code, r²SCAN single point with band energies (5 atoms, 500 k-points, bands at 300 k-points): 25 s on 4 vCPUs (AMD EPYC).", "Our DFT code, r²SCAN single point with density of states (5 atoms, 256 k-points, 2,048-point k-mesh for the density of states): 9 s on 4 vCPUs (AMD EPYC).", "Our DFT code, r²SCAN+SOC single point with density of states (5 atoms, 256 k-points, 2,048-point k-mesh for the density of states): 20 s on 16 vCPUs (AMD EPYC).", "Together these used 24 vCPU-minutes."]}}